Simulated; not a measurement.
{"formula": "La2InGa4Al3", "space_group": "P-4m2", "property": "Bader charges", "method": {"name": "r²SCAN, with Bader's analysis of the density", "program": "our DFT code", "known_error": "In our tests on over 100 crystals, our DFT code's and VASP's mean charges of an element differed by 0.01 e in the median, and by about 0.3 e at most, in perchlorates, where our DFT code's match a calculation with all the electrons."}, "notes": ["Sites are numbered by element in the order of the structure's list, and are given only where an element's atoms differ by 0.05 e or more.", "A Bader charge is not an oxidation state: in a salt it's usually smaller, and in an alloy it also counts how the atoms share the space.", "Our own script averages the atoms' charges, and gives any maximum of the density on a bond between two like atoms of a non-metal or metalloid to those atoms.", "Electrons between the atoms, as in an electride, count as an atom's unless the density has a maximum there."], "structure": {"cell": {"a": 4.526, "c": 10.493}, "sites": [["La", "2g", 0, 0.5, 0.2631], ["In", "1a", 0, 0, 0], ["Ga", "1c", 0.5, 0.5, 0.5], ["Ga", "1d", 0, 0, 0.5], ["Ga", "2g", 0, 0.5, 0.8576], ["Al", "1b", 0.5, 0.5, 0], ["Al", "2g", 0, 0.5, 0.6199]], "relaxed_in": "r²SCAN", "starting_structure": "a calculated one from the Alexandria database"}, "values": {"mean_charges_e": {"La": 1.44, "In": -0.17, "Ga": -1.37, "Al": 0.93}, "charges_of_unlike_sites_e": {"Ga1": -1.41, "Ga2": -1.41, "Ga3": -1.34, "Al1": 0.59, "Al2": 1.09}, "mean_basin_volumes_Å3": {"La": 24.0, "In": 23.6, "Ga": 25.7, "Al": 13.6}}, "ground_state": {"method": "r²SCAN", "program": "our DFT code", "energy_above_hull_meV_per_atom": 64, "magnetic_order": "none"}, "run_times": {"this_property": ["Our DFT code, r²SCAN single point with Bader charges (10 atoms, 432 k-points): 27 s on 4 vCPUs (AMD EPYC)."]}}